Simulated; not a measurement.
{"formula": "Mg4Rh2GeSi", "space_group": "P-6m2", "property": "orbital make-up of the electronic states", "method": {"name": "r²SCAN, with Löwdin's projections of the states", "program": "our DFT code", "known_error": "In our tests on 61 crystals, our DFT code and VASP agreed within 0.05 eV on a centre and 1 point on a share nine times in ten, but another choice of orbitals often changes a share by 10 to 60% of itself, and typically moves a centre by 0.1 eV, or by 0.3 for an early metal's d and 0.7 for a metal's p."}, "notes": ["Our DFT code projects the states on free atoms' orbitals, made orthogonal by Löwdin's method, and our own script averages over energy, so counts and shares are approximate.", "A shell's centre is the mean energy of the middle 80% of its filled states, over all its element's atoms, and its marks are the means around their 10% and 90% points. Its count includes its share of the bonds, so a formally empty shell has one too.", "Energies are from the Fermi level, and states are counted down to −12 eV, or −17 for Ge 4s, Ge 4p and Si 3p. A shell may have gaps between its marks, so its centre is a mean and needn't be a level. Weight in a distant band can pull a mark far out, and the centre too.", "Densities of states are of both spins, and are converged to about 5%, except beside narrow peaks and in dips. Those at the Fermi level are averaged over about 0.1 eV, so beside a steep edge they take in its tail.", "The rest of the states lies in shells that aren't named, such as most elements' outer s, or in no orbital, as between the atoms. Most metals' empty p shells aren't projected on, so their neighbours' counts and shares take in part of that weight."], "structure": {"cell": {"a": 4.217, "c": 8.827}, "sites": [["Mg", "2g", 0, 0, 0.3369], ["Mg", "2h", "1/3", "2/3", 0.1676], ["Rh", "1a", 0, 0, 0], ["Rh", "1d", "1/3", "2/3", 0.5], ["Ge", "1e", "2/3", "1/3", 0], ["Si", "1f", "2/3", "1/3", 0.5]], "relaxed_in": "r²SCAN", "starting_structure": "a calculated one from the Open Quantum Materials Database"}, "values": {"filled_shells": {"Rh 4d": {"electrons_per_atom": 8.7, "centre_eV": -2.78, "lower_mark_eV": -4.6, "upper_mark_eV": -1.2}, "Ge 4s": {"electrons_per_atom": 1.6, "centre_eV": -9.13, "lower_mark_eV": -10.2, "upper_mark_eV": -4.2}, "Ge 4p": {"electrons_per_atom": 3.5, "centre_eV": -3.32, "lower_mark_eV": -5.4, "upper_mark_eV": -0.6}, "Si 3p": {"electrons_per_atom": 3.5, "centre_eV": -3.27, "lower_mark_eV": -5.4, "upper_mark_eV": -0.6}}, "states_at_the_fermi_level_per_eV_per_atom": 0.22, "mean_states_per_eV_per_atom_in_ranges_from_the_fermi_level": {"−1.5 to 0 eV": 0.49, "−0.3 to 0 eV": 0.33, "0 to 0.3 eV": 0.17, "0 to 1.5 eV": 0.21}, "shares_at_the_fermi_level_percent": {"Rh 4d": 31, "Ge 4p": 20, "Si 3p": 19, "Ge 4s": 2, "the rest": 28}, "states_at_the_fermi_level_per_eV_per_atom_of_its_element": {"Rh 4d": 0.27, "Ge 4s": 0.036, "Ge 4p": 0.35, "Si 3p": 0.34}}, "ground_state": {"method": "r²SCAN", "program": "our DFT code", "energy_above_hull_meV_per_atom": 22, "magnetic_order": "none"}, "notes_on_the_results": {"notes": ["Within 1.5 eV of the Fermi level the density of states, per eV and atom and averaged over about 0.1 eV, is highest (0.58) at −1.30 eV. Within 1.5 eV of the Fermi level it is lowest (0.15) at +0.30 eV."]}, "run_times": {"this_property": ["Our DFT code, r²SCAN single point with density of states (8 atoms, 400 k-points, 2,592-point k-mesh for the density of states): 53 s on 4 vCPUs (AMD EPYC)."]}}